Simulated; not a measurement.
{"formula": "FeNi5Al4", "space_group": "P4/mmm", "property": "orbital make-up of the electronic states", "method": {"name": "r²SCAN, with Löwdin's projections of the states", "program": "our DFT code", "known_error": "In our tests on 61 crystals, our DFT code and VASP agreed within 0.05 eV on a centre and 1 point on a share nine times in ten, but another choice of orbitals often changes a share by 10 to 60% of itself, and typically moves a centre by 0.1 eV, or by 0.3 for an early metal's d and 0.7 for a metal's p."}, "notes": ["Our DFT code projects the states on free atoms' orbitals, made orthogonal by Löwdin's method, and our own script averages over energy, so counts and shares are approximate.", "A shell's centre is the mean energy of the middle 80% of its filled states, over all its element's atoms, and its marks are the means around their 10% and 90% points. Its count includes its share of the bonds, so a formally empty shell has one too.", "Energies are from the Fermi level, and states are counted down to −12 eV, or −17 for Al 3p. A shell may have gaps between its marks, so its centre is a mean and needn't be a level. Weight in a distant band can pull a mark far out, and the centre too.", "Densities of states are of both spins, and are converged to about 5%, except beside narrow peaks and in dips. Those at the Fermi level are averaged over about 0.1 eV, so beside a steep edge they take in its tail.", "The rest of the states lies in shells that aren't named, such as most elements' outer s, or in no orbital, as between the atoms. Most metals' empty p shells aren't projected on, so their neighbours' counts and shares take in part of that weight.", "The remaining notes are on the crystal's structure and ground state.", "r²SCAN puts the magnetic metals Cr, Fe and Co too low in energy beside many of their compounds, so one that has been made can seem unstable, most of all where that element is among its competing phases.", "r²SCAN can give a metal moments that are too large, or that the real one lacks, and can choose the wrong order."], "caution": "The crystal's structure or ground state is in some doubt; see the notes after the results.", "values": {"filled_shells": {"Fe 3d": {"electrons_per_atom": 6.5, "centre_eV": -3.66, "lower_mark_eV": -5.4, "upper_mark_eV": -1.3}, "Ni 3d": {"electrons_per_atom": 8.9, "centre_eV": -2.43, "lower_mark_eV": -4.1, "upper_mark_eV": -1.1}, "Al 3p": {"electrons_per_atom": 2.4, "centre_eV": -4.57, "lower_mark_eV": -8.4, "upper_mark_eV": -1.3}}, "states_at_the_fermi_level_per_eV_per_atom": 0.52, "mean_states_per_eV_per_atom_in_ranges_from_the_fermi_level": {"−1.5 to 0 eV": 0.54, "−0.3 to 0 eV": 0.59, "0 to 0.3 eV": 0.52, "0 to 1.5 eV": 0.45}, "shares_at_the_fermi_level_percent": {"Ni 3d": 52, "Al 3p": 19, "Fe 3d": 16, "the rest": 14}, "states_at_the_fermi_level_per_eV_per_atom_of_its_element": {"Fe 3d": 0.82, "Ni 3d": 0.53, "Al 3p": 0.24}}, "structure": {"cell": {"a": 2.858, "c": 14.325}, "sites": [["Fe", "1a", 0, 0, 0], ["Ni", "1d", 0.5, 0.5, 0.5], ["Ni", "2h", 0.5, 0.5, 0.0985], ["Ni", "2h", 0.5, 0.5, 0.2997], ["Al", "2g", 0, 0, 0.199], ["Al", "2g", 0, 0, 0.3997]], "relaxed_in": "r²SCAN", "starting_structure": "a calculated one from the Alexandria database"}, "ground_state": {"method": "r²SCAN", "program": "our DFT code", "energy_above_hull_meV_per_atom": 32, "magnetic_order": "ferromagnetic", "kind_of_order_is_decided_in_this_method": false}, "notes_on_the_results": {"notes": ["Within 1.5 eV of the Fermi level the density of states, per eV and atom and averaged over about 0.1 eV, is highest (1.04) at the lower end of that range. Within 1.5 eV of the Fermi level it is lowest (0.25) at −1.00 eV.", "The remaining notes are on the crystal's structure and ground state.", "The magnetic order is undecided, since the lowest states are too close to rank with confidence."]}, "run_times": {"this_property": ["Our DFT code, r²SCAN single point with density of states (10 atoms, 432 k-points, 2,645-point k-mesh for the density of states, spin-polarised): 38 s on 16 vCPUs (AMD EPYC)."]}}